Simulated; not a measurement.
{"formula": "RhPoBr", "space_group": "C2/m", "property": "refractive index and optical absorption", "method": {"name": "r²SCAN+rVV10 by independent particles, moved to HSE06's gap, without excitons, local fields, phonons or spin–orbit coupling", "program": "dft", "known_error": "In our tests on 54 crystals with direct gaps over 1.2 eV, it missed the refractive index measured below the gap by 3% on average, while Abbe numbers were about a quarter too high, and absorption near the edge was often only half the measured."}, "notes": ["Local fields would lower the index and the absorption most for light polarised perpendicular to its layers. In our tests on four layered semiconductors, that index less the one within the layers was 0.2 to 0.6 too high, so a large birefringence may be half the real one, and a small one many times too small or of the wrong sign. If p, d or f levels of Po form a band edge, spin–orbit coupling mixes them, which can brighten a weak or forbidden transition, though not one that parity forbids, and can shrink the spread between polarisations.", "The onsets share the error of HSE06's gap. In our tests on 13 compounds of Ru, Rh or Os without moments, to which it gave under 2.3 eV, HSE06's gap was always wider than the measured one, by 0.35 eV on average.", "Coordinates of k are in the reciprocal axes of the conventional cell.", "The remaining notes are on the crystal's structure and ground state.", "Nearly all the compounds of Po from which the hull is built are copies of like elements' compounds, so a missing competing phase is likelier than usual."], "caution": "Some of these results are doubtful; see the notes after them.", "values": {"refractive_index_at_long_wavelengths": 3.47, "electronic_permittivity": 12.0, "refractive_index_at_589_nm": 4.52, "refractive_index_at_589_nm_by_polarisation": {"nearly perpendicular to the bc plane": 4.2, "at 4° from c": 4.5, "along b": 4.92}, "birefringence_at_long_wavelengths": 0.41, "birefringence_at_589_nm": 0.729, "abbe_number": null, "onset_of_direct_absorption_at_1_per_μm_eV": 1.47, "onset_above_band_gap_eV": 0.24, "onset_of_direct_absorption_at_10_per_μm_eV": 1.87, "direct_absorption_at_589_nm_per_μm": 27, "efficiency_of_an_ideal_solar_cell_0.5_μm_thick_by_direct_absorption_percent": 25.9}, "structure": {"cell": {"a": 13.54, "b": 3.808, "c": 6.889, "beta": 119.09}, "sites": [["Rh", "4i", 0.2501, 0, 0.2459], ["Po", "4i", 0.1328, 0, 0.4642], ["Br", "4i", 0.3729, 0, 0.0434]], "relaxed_in": "r²SCAN+rVV10", "starting_structure": "a calculated one, made by putting other elements into a structure from the Materials Project or the Crystallography Open Database, with its cell estimated from like compounds, by learned potentials and a fit to DFT's volumes"}, "ground_state": {"method": "r²SCAN+rVV10", "program": "dft", "energy_above_hull_meV_per_atom": 0, "magnetic_order": "none"}, "notes_on_the_results": {"notes": ["Every transition is moved up by 0.66 eV, which makes the least direct gap 1.42 eV, as in HSE06. The band gap in HSE06 is 1.24 eV, and without phonons nothing is absorbed between the two.", "The transition across r²SCAN+rVV10's least direct gap, at a point near k = (0.92, 0, −0.5), is weak: its Kane energy 2|p|²/m is 0.21 eV, as a mean over polarisations. The first transition at that point whose mean Kane energy is 1 eV or more lies 0.38 eV higher.", "Some polarisation reaches 1 per μm at 1.43 eV, and at 1.61 eV all of them do, a spread of 0.18 eV. The first polarisation lies at 6° from a and the last along b, 90° apart.", "Up to 8 eV, the mean ε₂, smoothed by 0.1 eV, has a peak of 16 at 2.8 eV.", "Light of 589 nm lies above the direct gap, so the index there is the real part of a complex one, which we haven't tested and which can change fast with the wavelength. The mean index doesn't rise from 656 nm to 486, where it is 4.68 and 4.10, so it has no Abbe number.", "Sunlight (AM1.5G) offers 38.3 mA/cm² above the band gap of 1.24 eV, of which a film 500 nm thick on a mirror, with no reflection at its front, absorbs 30.1 by direct transitions. With only the radiative loss of a perfect absorber with that gap, a film's efficiency would be 25.9%.", "Spin–orbit coupling, which is left out, narrows the least direct gap by 0.15 eV, and may move the onsets by as much.", "The remaining notes are on the crystal's structure and ground state.", "In our tests on compounds of Rh, Ir, Pd, Pt or Au with oxygen or a halogen, so narrow a gap in r²SCAN+rVV10 was typically 45 to 65% narrower than HSE06's, which may itself be too wide."]}, "run_times": {"this_property": ["HSE06 single point with band energies (6 atoms, 108 k-points, bands at 10 k-points): 65 s on 16 vCPUs (Intel Xeon).", "r²SCAN+rVV10 single point with independent-particle optics, 2 runs (6 atoms, 225 k-points): 60 s (1 k-point for the optics, 20 empty bands) and 7.6 min (39 empty bands, k·p interpolation between the k-points) on 4 vCPUs (Intel Xeon).", "Together these used 52 vCPU-minutes."]}}